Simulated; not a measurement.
{"formula": "K3Li2RuF9", "space_group": "P-3m1", "property": "electric field gradients and quadrupole couplings", "method": {"name": "r²SCAN", "program": "dft", "known_error": "In our tests on 74 crystals, none a known magnet or with a U, 83 quadrupole couplings lay typically 10% from the measured ones, but small ones can be far off, and in four salts with nearly degenerate d orbitals Fe's Mössbauer splittings were mostly 1.6 to 3 times too large."}, "notes": ["The gradients are for atoms at rest. Vzz is the tensor's principal value of largest size. A coupling is the size of eQVzz/h, for the isotope's tabulated quadrupole moment Q (Stone, IAEA, INDC(NDS)-0833, 2021). A site's number counts its element's sites in the structure's order.", "The gradients are those of the magnetic state, whose order, uneven filling of the orbitals or slight distortion can give a site a gradient or an asymmetry that the structure's symmetry forbids. Where it makes a site's atoms differ, the largest is given. An NQR line leaves out the hyperfine field of that order, which would split it.", "The remaining notes are on the crystal's structure and ground state.", "r²SCAN can choose the wrong magnetic order, or give one to a crystal that really has none."], "caution": "The crystal's structure or ground state is in some doubt; see the notes after the results.", "structure": {"cell": {"a": 5.717, "c": 7.113}, "sites": [["K", "1a", 0, 0, 0], ["K", "2d", "1/3", "2/3", 0.2967], ["Li", "2d", "1/3", "2/3", 0.8848], ["Ru", "1b", 0, 0, 0.5], ["F", "3e", 0.5, 0, 0], ["F", "6i", 0.1615, 0.8385, 0.6506]], "relaxed_in": "r²SCAN", "starting_structure": "a calculated one from the Alexandria database"}, "values": {"sites": {"K1": {"Vzz_1e21_V_per_m2": 2.57, "asymmetry": 0.0, "isotope": "39K", "quadrupole_coupling_size_MHz": 3.75, "highest_NQR_line_MHz": 1.88}, "K2": {"Vzz_1e21_V_per_m2": -1.04, "asymmetry": 0.0, "isotope": "39K", "quadrupole_coupling_size_MHz": 1.52, "highest_NQR_line_MHz": 0.76}, "Li": {"Vzz_1e21_V_per_m2": 0.178, "asymmetry": 0.0, "Vzz_axis": "along c", "isotope": "7Li", "quadrupole_coupling_size_MHz": 0.172, "highest_NQR_line_MHz": 0.086}, "Ru": {"Vzz_1e21_V_per_m2": -25.3, "asymmetry": 0.0, "isotope": "101Ru", "quadrupole_coupling_size_MHz": 281, "highest_NQR_line_MHz": 84.4}, "F1": {"Vzz_1e21_V_per_m2": 1.28, "asymmetry": 0.03}, "F2": {"Vzz_1e21_V_per_m2": 13.2, "asymmetry": 0.28}}}, "ground_state": {"method": "r²SCAN", "program": "dft", "energy_above_hull_meV_per_atom": 22, "magnetic_order": "ferromagnetic", "kind_of_order_is_decided_in_this_method": false}, "notes_on_the_results": {"notes": ["The remaining notes are on the crystal's structure and ground state.", "The magnetic order is undecided, since the lowest states are too close to rank with confidence.", "Without a U, the gap in r²SCAN of a compound with moments on an open d shell can be several times too narrow.", "The ground state leaves out spin–orbit coupling, which is strong on Ru, and can change or remove the moments, and with them the order and any gap."]}, "run_times": {"this_property": ["r²SCAN single point with electric field gradients (15 atoms, 288 k-points, spin-polarised): 24 s on 16 vCPUs (Intel Xeon)."]}}